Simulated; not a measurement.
{"formula": "BaNi3Si2", "space_group": "P6_3/mmc", "property": "orbital make-up of the electronic states", "method": {"name": "r²SCAN, with Löwdin's projections of the states", "program": "our DFT code", "known_error": "In our tests on 61 crystals, our DFT code and VASP agreed within 0.05 eV on a centre and 1 point on a share nine times in ten, but another choice of orbitals often changes a share by 10 to 60% of itself, and typically moves a centre by 0.1 eV, or by 0.3 for an early metal's d and 0.7 for a metal's p."}, "notes": ["Our DFT code projects the states on free atoms' orbitals, made orthogonal by Löwdin's method, and our own script averages over energy, so counts and shares are approximate.", "A shell's centre is the mean energy of the middle 80% of its filled states, over all its element's atoms, and its marks are the means around their 10% and 90% points. Its count includes its share of the bonds, so a formally empty shell has one too.", "Energies are from the Fermi level, and states are counted down to −12 eV, or −17 for Ba 5p and Si 3p. A shell may have gaps between its marks, so its centre is a mean and needn't be a level. Weight in a distant band can pull a mark far out, and the centre too.", "Densities of states are of both spins, and are converged to about 5%, except beside narrow peaks and in dips. Those at the Fermi level are averaged over about 0.1 eV, so beside a steep edge they take in its tail.", "The rest of the states lies in shells that aren't named, such as most elements' outer s, or in no orbital, as between the atoms. Most metals' empty p shells aren't projected on, so their neighbours' counts and shares take in part of that weight.", "The empty d shell of Ba is projected on for the shares, and not for the counts.", "The d shell of Ba is wide enough to take in part of the neighbours' states, so its weight at the Fermi level can be too high.", "These states are calculated without spin–orbit coupling, which would split Ba 5p."], "values": {"filled_shells": {"Ba 5p": {"electrons_per_atom": 6.0, "centre_eV": -13.72, "lower_mark_eV": -14.3, "upper_mark_eV": -13.0}, "Ni 3d": {"electrons_per_atom": 8.9, "centre_eV": -2.18, "lower_mark_eV": -4.0, "upper_mark_eV": -1.0}, "Si 3p": {"electrons_per_atom": 3.3, "centre_eV": -3.51, "lower_mark_eV": -6.7, "upper_mark_eV": -0.8}}, "states_at_the_fermi_level_per_eV_per_atom": 0.59, "mean_states_per_eV_per_atom_in_ranges_from_the_fermi_level": {"−1.5 to 0 eV": 1.11, "−0.3 to 0 eV": 0.55, "0 to 0.3 eV": 0.6, "0 to 1.5 eV": 0.47}, "shares_at_the_fermi_level_percent": {"Ni 3d": 51, "Si 3p": 21, "Ba 5d": 17, "the rest": 11}, "states_at_the_fermi_level_per_eV_per_atom_of_its_element": {"Ba 5d": 0.59, "Ni 3d": 0.6, "Si 3p": 0.37}}, "structure": {"cell": {"a": 3.948, "c": 14.931}, "sites": [["Ba", "2b", 0, 0, 0.25], ["Ni", "2a", 0, 0, 0], ["Ni", "4f", "1/3", "2/3", 0.0733], ["Si", "4f", "1/3", "2/3", 0.5806]], "relaxed_in": "r²SCAN", "starting_structure": "a calculated one from the Alexandria database"}, "ground_state": {"method": "r²SCAN", "program": "our DFT code", "energy_above_hull_meV_per_atom": 41, "magnetic_order": "none"}, "notes_on_the_results": {"notes": ["Within 1.5 eV of the Fermi level the density of states, per eV and atom and averaged over about 0.1 eV, is highest (2.62) at −1.25 eV. It stays above half of that from −2.23 to −1.07 eV, which reaches beyond those 1.5 eV. Within 1.5 eV of the Fermi level it is lowest (0.27) at the upper end of that range."]}, "run_times": {"this_property": ["Our DFT code, r²SCAN single point with density of states, 2 runs (12 atoms, 300 k-points, 1,805-point k-mesh for the density of states): 17 to 18 s each on 16 vCPUs (AMD EPYC).", "Of these, the runs added for the analysis of the shells (methods run: r²SCAN) used 4.5 vCPU-minutes.", "Of these, the runs added for the analysis of the Fermi level (methods run: r²SCAN) used 4.8 vCPU-minutes.", "A calculation may also rest on runs that weren't added for it."]}}